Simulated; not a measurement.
{"formula": "Ca3BiO3Cl3", "space_group": "Pnma", "property": "infrared spectrum", "method": {"name": "r²SCAN, from the harmonic vibrations at Γ and the Born charges", "program": "dft", "known_error": "In our tests of r²SCAN on 200 measured infrared and Raman lines of 41 crystals, half of the frequencies were within 1.6% and nine in ten within 7%, soft ones worst, but no intensity was compared with a measurement."}, "notes": ["By symmetry, the optical modes are 17Ag + 13B1g + 17B2g + 13B3g, seen in Raman spectra alone; 16B1u + 12B2u + 16B3u, seen in infrared spectra alone; and 13Au, seen in neither.", "Only a few kinds of bond are examined in naming a mode's motion, so it may also stretch others.", "The lines are at their harmonic, transverse frequencies. Stability away from Γ wasn't calculated. Intensities are areas, averaged over directions and for a mole of the formula as it's written. A relative one has the largest as 100, and is null where symmetry forbids the line. Brackets give the direction of the field that is absorbed. Only the main shares of the kinetic energy are given.", "The values leave out spin–orbit coupling.", "The remaining notes are on the crystal's structure and ground state.", "With spin–orbit coupling a gap in r²SCAN is usually too narrow, so it needn't be nearer the real one than the gap without."], "caution": "Some of these results are doubtful; see the notes after them.", "values": {"infrared_active_lines": 44, "strongest_line_cm-1": 518, "its_intensity_km_per_mol": 668, "total_intensity_km_per_mol": 4576, "highest_polar_longitudinal_frequency_cm-1": 620, "lines": [{"frequency_cm-1": 26, "symmetry": "Au", "relative_intensity": null, "raman_active": false, "kinetic_energy": "Ca 48%, Bi 30%"}, {"frequency_cm-1": 37, "symmetry": "B2u (∥ b)", "relative_intensity": 19, "raman_active": false, "kinetic_energy": "Cl 57%, Ca 35%"}, {"frequency_cm-1": 41, "symmetry": "Ag", "relative_intensity": null, "raman_active": true, "kinetic_energy": "Cl 55%, Ca 29%"}, {"frequency_cm-1": 46, "symmetry": "B1u (∥ c)", "relative_intensity": 0, "raman_active": false, "kinetic_energy": "Bi 64%, Ca 18%", "motion": "shifts BiO₃ groups"}, {"frequency_cm-1": 53, "symmetry": "B2g", "relative_intensity": null, "raman_active": true, "kinetic_energy": "Bi 38%, Ca 28%, Cl 27%"}, {"frequency_cm-1": 56, "symmetry": "Au", "relative_intensity": null, "raman_active": false, "kinetic_energy": "Cl 46%, Bi 36%"}, {"frequency_cm-1": 60, "symmetry": "Ag", "relative_intensity": null, "raman_active": true, "kinetic_energy": "Bi 66%", "motion": "shifts BiO₃ groups"}, {"frequency_cm-1": 63, "symmetry": "B1g", "relative_intensity": null, "raman_active": true, "kinetic_energy": "Cl 75%, Bi 16%"}, {"frequency_cm-1": 67, "symmetry": "B2g", "relative_intensity": null, "raman_active": true, "kinetic_energy": "Bi 81%", "motion": "shifts BiO₃ groups"}, {"frequency_cm-1": 69, "symmetry": "B3u (∥ a)", "relative_intensity": 1, "raman_active": false, "kinetic_energy": "Bi 43%, Cl 31%, Ca 15%"}, {"frequency_cm-1": 77, "symmetry": "B3g", "relative_intensity": null, "raman_active": true, "kinetic_energy": "Bi 79%", "motion": "shifts BiO₃ groups"}, {"frequency_cm-1": 79, "symmetry": "B2u (∥ b)", "relative_intensity": 0, "raman_active": false, "kinetic_energy": "Ca 33%, Cl 33%, Bi 28%"}, {"frequency_cm-1": 79, "symmetry": "Ag", "relative_intensity": null, "raman_active": true, "kinetic_energy": "Bi 70%", "motion": "shifts BiO₃ groups"}, {"frequency_cm-1": 79, "symmetry": "B3u (∥ a)", "relative_intensity": 2, "raman_active": false, "kinetic_energy": "Cl 41%, Bi 39%, Ca 18%"}, {"frequency_cm-1": 80, "symmetry": "B1u (∥ c)", "relative_intensity": 8, "raman_active": false, "kinetic_energy": "Cl 91%"}, {"frequency_cm-1": 81, "symmetry": "B1g", "relative_intensity": null, "raman_active": true, "kinetic_energy": "Bi 55%, Cl 25%, Ca 16%"}, {"frequency_cm-1": 82, "symmetry": "B2g", "relative_intensity": null, "raman_active": true, "kinetic_energy": "Cl 54%, Bi 31%"}, {"frequency_cm-1": 88, "symmetry": "B3g", "relative_intensity": null, "raman_active": true, "kinetic_energy": "Cl 73%, Ca 23%"}, {"frequency_cm-1": 94, "symmetry": "Au", "relative_intensity": null, "raman_active": false, "kinetic_energy": "Cl 57%, Ca 27%"}, {"frequency_cm-1": 95, "symmetry": "B3u (∥ a)", "relative_intensity": 0, "raman_active": false, "kinetic_energy": "Cl 67%, Ca 17%"}, {"frequency_cm-1": 96, "symmetry": "Au", "relative_intensity": null, "raman_active": false, "kinetic_energy": "Cl 61%, Ca 28%"}, {"frequency_cm-1": 100, "symmetry": "B1g", "relative_intensity": null, "raman_active": true, "kinetic_energy": "Ca 50%, Cl 47%"}, {"frequency_cm-1": 104, "symmetry": "Ag", "relative_intensity": null, "raman_active": true, "kinetic_energy": "Cl 77%"}, {"frequency_cm-1": 110, "symmetry": "B3g", "relative_intensity": null, "raman_active": true, "kinetic_energy": "Ca 61%, Cl 29%"}, {"frequency_cm-1": 110, "symmetry": "B2u (∥ b)", "relative_intensity": 6, "raman_active": false, "kinetic_energy": "Cl 90%"}, {"frequency_cm-1": 111, "symmetry": "B1g", "relative_intensity": null, "raman_active": true, "kinetic_energy": "Cl 55%, Ca 23%, Bi 20%"}, {"frequency_cm-1": 122, "symmetry": "B2u (∥ b)", "relative_intensity": 7, "raman_active": false, "kinetic_energy": "Ca 54%, Cl 39%"}, {"frequency_cm-1": 124, "symmetry": "B3g", "relative_intensity": null, "raman_active": true, "kinetic_energy": "Cl 80%"}, {"frequency_cm-1": 125, "symmetry": "B3u (∥ a)", "relative_intensity": 2, "raman_active": false, "kinetic_energy": "Cl 44%, Ca 36%, Bi 20%"}, {"frequency_cm-1": 127, "symmetry": "B1u (∥ c)", "relative_intensity": 12, "raman_active": false, "kinetic_energy": "Cl 81%, Bi 16%"}, {"frequency_cm-1": 128, "symmetry": "Ag", "relative_intensity": null, "raman_active": true, "kinetic_energy": "Cl 57%, Ca 39%"}, {"frequency_cm-1": 130, "symmetry": "B2g", "relative_intensity": null, "raman_active": true, "kinetic_energy": "Cl 65%, Ca 27%"}, {"frequency_cm-1": 136, "symmetry": "B2g", "relative_intensity": null, "raman_active": true, "kinetic_energy": "Cl 50%, Ca 47%"}, {"frequency_cm-1": 136, "symmetry": "B3g", "relative_intensity": null, "raman_active": true, "kinetic_energy": "Cl 87%"}, {"frequency_cm-1": 137, "symmetry": "Au", "relative_intensity": null, "raman_active": false, "kinetic_energy": "Cl 85%"}, {"frequency_cm-1": 137, "symmetry": "B1u (∥ c)", "relative_intensity": 3, "raman_active": false, "kinetic_energy": "Ca 55%, Cl 26%, Bi 17%"}, {"frequency_cm-1": 140, "symmetry": "B1u (∥ c)", "relative_intensity": 0, "raman_active": false, "kinetic_energy": "Cl 44%, Ca 31%, Bi 21%"}, {"frequency_cm-1": 141, "symmetry": "B3u (∥ a)", "relative_intensity": 3, "raman_active": false, "kinetic_energy": "Cl 85%"}, {"frequency_cm-1": 147, "symmetry": "Au", "relative_intensity": null, "raman_active": false, "kinetic_energy": "Ca 59%, Cl 37%"}, {"frequency_cm-1": 148, "symmetry": "B3u (∥ a)", "relative_intensity": 0, "raman_active": false, "kinetic_energy": "Cl 77%, Ca 16%"}, {"frequency_cm-1": 148, "symmetry": "Ag", "relative_intensity": null, "raman_active": true, "kinetic_energy": "Cl 80%"}, {"frequency_cm-1": 152, "symmetry": "Ag", "relative_intensity": null, "raman_active": true, "kinetic_energy": "Cl 95%"}, {"frequency_cm-1": 155, "symmetry": "B2g", "relative_intensity": null, "raman_active": true, "kinetic_energy": "Cl 76%, Ca 20%"}, {"frequency_cm-1": 157, "symmetry": "B2u (∥ b)", "relative_intensity": 1, "raman_active": false, "kinetic_energy": "Ca 51%, Cl 41%"}, {"frequency_cm-1": 158, "symmetry": "B3g", "relative_intensity": null, "raman_active": true, "kinetic_energy": "Cl 61%, Ca 36%"}, {"frequency_cm-1": 159, "symmetry": "B1g", "relative_intensity": null, "raman_active": true, "kinetic_energy": "Cl 70%, Ca 27%"}, {"frequency_cm-1": 164, "symmetry": "B2u (∥ b)", "relative_intensity": 3, "raman_active": false, "kinetic_energy": "Ca 46%, Cl 46%"}, {"frequency_cm-1": 166, "symmetry": "B3u (∥ a)", "relative_intensity": 31, "raman_active": false, "kinetic_energy": "Ca 48%, Cl 46%"}, {"frequency_cm-1": 166, "symmetry": "B2g", "relative_intensity": null, "raman_active": true, "kinetic_energy": "Cl 48%, Ca 36%"}, {"frequency_cm-1": 167, "symmetry": "B1u (∥ c)", "relative_intensity": 6, "raman_active": false, "kinetic_energy": "Ca 57%, Cl 31%"}, {"frequency_cm-1": 169, "symmetry": "B1g", "relative_intensity": null, "raman_active": true, "kinetic_energy": "Ca 58%, Cl 40%"}, {"frequency_cm-1": 170, "symmetry": "Au", "relative_intensity": null, "raman_active": false, "kinetic_energy": "Ca 59%, Cl 39%"}, {"frequency_cm-1": 174, "symmetry": "Ag", "relative_intensity": null, "raman_active": true, "kinetic_energy": "Ca 52%, Cl 41%"}, {"frequency_cm-1": 179, "symmetry": "B1u (∥ c)", "relative_intensity": 2, "raman_active": false, "kinetic_energy": "Ca 57%, Cl 39%"}, {"frequency_cm-1": 179, "symmetry": "B1g", "relative_intensity": null, "raman_active": true, "kinetic_energy": "Cl 58%, Ca 36%"}, {"frequency_cm-1": 181, "symmetry": "Au", "relative_intensity": null, "raman_active": false, "kinetic_energy": "Cl 56%, Ca 38%"}, {"frequency_cm-1": 189, "symmetry": "B3g", "relative_intensity": null, "raman_active": true, "kinetic_energy": "Ca 63%, Cl 32%"}, {"frequency_cm-1": 190, "symmetry": "B2u (∥ b)", "relative_intensity": 0, "raman_active": false, "kinetic_energy": "Cl 64%, Ca 35%"}, {"frequency_cm-1": 194, "symmetry": "B3u (∥ a)", "relative_intensity": 6, "raman_active": false, "kinetic_energy": "Ca 64%, Cl 25%"}, {"frequency_cm-1": 198, "symmetry": "B3g", "relative_intensity": null, "raman_active": true, "kinetic_energy": "Ca 80%"}, {"frequency_cm-1": 202, "symmetry": "B1g", "relative_intensity": null, "raman_active": true, "kinetic_energy": "Ca 76%, Cl 20%"}, {"frequency_cm-1": 205, "symmetry": "B2g", "relative_intensity": null, "raman_active": true, "kinetic_energy": "Cl 52%, Ca 45%"}, {"frequency_cm-1": 211, "symmetry": "Ag", "relative_intensity": null, "raman_active": true, "kinetic_energy": "Ca 63%, Cl 35%"}, {"frequency_cm-1": 215, "symmetry": "B1u (∥ c)", "relative_intensity": 28, "raman_active": false, "kinetic_energy": "Cl 70%, Ca 28%"}, {"frequency_cm-1": 221, "symmetry": "Au", "relative_intensity": null, "raman_active": false, "kinetic_energy": "Ca 76%"}, {"frequency_cm-1": 223, "symmetry": "B1g", "relative_intensity": null, "raman_active": true, "kinetic_energy": "Ca 76%, O 16%"}, {"frequency_cm-1": 224, "symmetry": "Ag", "relative_intensity": null, "raman_active": true, "kinetic_energy": "Ca 72%, Cl 15%"}, {"frequency_cm-1": 226, "symmetry": "B3g", "relative_intensity": null, "raman_active": true, "kinetic_energy": "Ca 81%"}, {"frequency_cm-1": 229, "symmetry": "B2g", "relative_intensity": null, "raman_active": true, "kinetic_energy": "Ca 73%, Cl 20%"}, {"frequency_cm-1": 231, "symmetry": "B1u (∥ c)", "relative_intensity": 1, "raman_active": false, "kinetic_energy": "Cl 68%, Ca 29%"}, {"frequency_cm-1": 233, "symmetry": "B2g", "relative_intensity": null, "raman_active": true, "kinetic_energy": "Cl 67%, Ca 30%"}, {"frequency_cm-1": 234, "symmetry": "B3u (∥ a)", "relative_intensity": 3, "raman_active": false, "kinetic_energy": "Ca 50%, Cl 41%"}, {"frequency_cm-1": 242, "symmetry": "B2u (∥ b)", "relative_intensity": 19, "raman_active": false, "kinetic_energy": "Ca 78%"}, {"frequency_cm-1": 246, "symmetry": "B2g", "relative_intensity": null, "raman_active": true, "kinetic_energy": "Ca 60%, Cl 28%"}, {"frequency_cm-1": 248, "symmetry": "B1u (∥ c)", "relative_intensity": 14, "raman_active": false, "kinetic_energy": "Ca 71%, O 18%"}, {"frequency_cm-1": 254, "symmetry": "B2u (∥ b)", "relative_intensity": 0, "raman_active": false, "kinetic_energy": "O 79%, Ca 19%", "motion": "turns BiO₃ groups"}, {"frequency_cm-1": 256, "symmetry": "B1u (∥ c)", "relative_intensity": 3, "raman_active": false, "kinetic_energy": "Ca 73%"}, {"frequency_cm-1": 256, "symmetry": "Ag", "relative_intensity": null, "raman_active": true, "kinetic_energy": "Ca 71%, Cl 18%"}, {"frequency_cm-1": 256, "symmetry": "B3u (∥ a)", "relative_intensity": 0, "raman_active": false, "kinetic_energy": "Ca 65%, O 16%"}, {"frequency_cm-1": 256, "symmetry": "Au", "relative_intensity": null, "raman_active": false, "kinetic_energy": "O 75%, Ca 21%", "motion": "turns BiO₃ groups"}, {"frequency_cm-1": 276, "symmetry": "B2g", "relative_intensity": null, "raman_active": true, "kinetic_energy": "Ca 71%, O 19%"}, {"frequency_cm-1": 276, "symmetry": "B3g", "relative_intensity": null, "raman_active": true, "kinetic_energy": "O 93%", "motion": "turns BiO₃ groups"}, {"frequency_cm-1": 277, "symmetry": "B3u (∥ a)", "relative_intensity": 5, "raman_active": false, "kinetic_energy": "Ca 76%, O 17%"}, {"frequency_cm-1": 278, "symmetry": "Ag", "relative_intensity": null, "raman_active": true, "kinetic_energy": "Ca 77%, O 20%"}, {"frequency_cm-1": 281, "symmetry": "B1g", "relative_intensity": null, "raman_active": true, "kinetic_energy": "O 93%", "motion": "turns BiO₃ groups"}, {"frequency_cm-1": 306, "symmetry": "B1u (∥ c)", "relative_intensity": 9, "raman_active": false, "kinetic_energy": "O 65%, Ca 31%"}, {"frequency_cm-1": 311, "symmetry": "B3u (∥ a)", "relative_intensity": 71, "raman_active": false, "kinetic_energy": "O 66%, Ca 33%"}, {"frequency_cm-1": 320, "symmetry": "Ag", "relative_intensity": null, "raman_active": true, "kinetic_energy": "O 66%, Ca 31%"}, {"frequency_cm-1": 324, "symmetry": "B2g", "relative_intensity": null, "raman_active": true, "kinetic_energy": "O 64%, Ca 33%"}, {"frequency_cm-1": 340, "symmetry": "B1g", "relative_intensity": null, "raman_active": true, "kinetic_energy": "O 82%, Ca 15%", "motion": "turns BiO₃ groups"}, {"frequency_cm-1": 340, "symmetry": "B3g", "relative_intensity": null, "raman_active": true, "kinetic_energy": "O 84%", "motion": "turns BiO₃ groups"}, {"frequency_cm-1": 348, "symmetry": "B2u (∥ b)", "relative_intensity": 95, "raman_active": false, "kinetic_energy": "O 84%, Ca 16%", "motion": "turns BiO₃ groups"}, {"frequency_cm-1": 348, "symmetry": "Au", "relative_intensity": null, "raman_active": false, "kinetic_energy": "O 83%, Ca 16%", "motion": "turns BiO₃ groups"}, {"frequency_cm-1": 370, "symmetry": "Au", "relative_intensity": null, "raman_active": false, "kinetic_energy": "O 92%", "motion": "bends BiO₃ groups"}, {"frequency_cm-1": 370, "symmetry": "B2u (∥ b)", "relative_intensity": 12, "raman_active": false, "kinetic_energy": "O 91%", "motion": "bends BiO₃ groups"}, {"frequency_cm-1": 383, "symmetry": "B3g", "relative_intensity": null, "raman_active": true, "kinetic_energy": "O 91%", "motion": "bends BiO₃ groups"}, {"frequency_cm-1": 390, "symmetry": "B1g", "relative_intensity": null, "raman_active": true, "kinetic_energy": "O 89%", "motion": "bends BiO₃ groups"}, {"frequency_cm-1": 400, "symmetry": "B2g", "relative_intensity": null, "raman_active": true, "kinetic_energy": "O 89%", "motion": "bends BiO₃ groups"}, {"frequency_cm-1": 405, "symmetry": "Ag", "relative_intensity": null, "raman_active": true, "kinetic_energy": "O 90%", "motion": "bends BiO₃ groups"}, {"frequency_cm-1": 407, "symmetry": "B1u (∥ c)", "relative_intensity": 31, "raman_active": false, "kinetic_energy": "O 91%", "motion": "bends BiO₃ groups"}, {"frequency_cm-1": 416, "symmetry": "Ag", "relative_intensity": null, "raman_active": true, "kinetic_energy": "O 92%", "motion": "bends BiO₃ groups"}, {"frequency_cm-1": 418, "symmetry": "B3u (∥ a)", "relative_intensity": 15, "raman_active": false, "kinetic_energy": "O 86%", "motion": "bends BiO₃ groups"}, {"frequency_cm-1": 422, "symmetry": "B2g", "relative_intensity": null, "raman_active": true, "kinetic_energy": "O 91%", "motion": "bends BiO₃ groups"}, {"frequency_cm-1": 428, "symmetry": "B1u (∥ c)", "relative_intensity": 23, "raman_active": false, "kinetic_energy": "O 88%", "motion": "bends BiO₃ groups"}, {"frequency_cm-1": 450, "symmetry": "B3u (∥ a)", "relative_intensity": 59, "raman_active": false, "kinetic_energy": "O 89%", "motion": "bends BiO₃ groups"}, {"frequency_cm-1": 515, "symmetry": "Au", "relative_intensity": null, "raman_active": false, "kinetic_energy": "O 95%", "motion": "stretches Bi–O antisymmetrically"}, {"frequency_cm-1": 518, "symmetry": "B2u (∥ b)", "relative_intensity": 100, "raman_active": false, "kinetic_energy": "O 95%", "motion": "stretches Bi–O antisymmetrically"}, {"frequency_cm-1": 525, "symmetry": "B1u (∥ c)", "relative_intensity": 29, "raman_active": false, "kinetic_energy": "O 94%", "motion": "stretches Bi–O antisymmetrically"}, {"frequency_cm-1": 525, "symmetry": "Ag", "relative_intensity": null, "raman_active": true, "kinetic_energy": "O 96%", "motion": "stretches Bi–O antisymmetrically"}, {"frequency_cm-1": 526, "symmetry": "B2g", "relative_intensity": null, "raman_active": true, "kinetic_energy": "O 96%", "motion": "stretches Bi–O antisymmetrically"}, {"frequency_cm-1": 548, "symmetry": "B3u (∥ a)", "relative_intensity": 31, "raman_active": false, "kinetic_energy": "O 90%", "motion": "stretches Bi–O antisymmetrically"}, {"frequency_cm-1": 555, "symmetry": "B3g", "relative_intensity": null, "raman_active": true, "kinetic_energy": "O 95%", "motion": "stretches Bi–O antisymmetrically"}, {"frequency_cm-1": 569, "symmetry": "B1g", "relative_intensity": null, "raman_active": true, "kinetic_energy": "O 94%", "motion": "stretches Bi–O antisymmetrically"}, {"frequency_cm-1": 597, "symmetry": "B1u (∥ c)", "relative_intensity": 16, "raman_active": false, "kinetic_energy": "O 95%", "motion": "stretches Bi–O symmetrically"}, {"frequency_cm-1": 605, "symmetry": "B2g", "relative_intensity": null, "raman_active": true, "kinetic_energy": "O 96%", "motion": "stretches Bi–O symmetrically"}, {"frequency_cm-1": 611, "symmetry": "Ag", "relative_intensity": null, "raman_active": true, "kinetic_energy": "O 95%", "motion": "stretches Bi–O symmetrically"}, {"frequency_cm-1": 614, "symmetry": "B3u (∥ a)", "relative_intensity": 7, "raman_active": false, "kinetic_energy": "O 94%", "motion": "stretches Bi–O symmetrically"}]}, "structure": {"cell": {"a": 6.43, "b": 10.67, "c": 11.619}, "sites": [["Ca", "4c", 0.1445, 0.25, -0.0015], ["Ca", "8d", 0.1386, 0.0764, 0.6154], ["Bi", "4c", 0.111, 0.25, 0.3729], ["O", "4c", 0.2908, 0.25, 0.523], ["O", "8d", 0.0812, 0.6176, 0.5477], ["Cl", "4c", 0.345, 0.25, 0.7914], ["Cl", "8d", 0.0413, 0.5277, 0.8441]], "relaxed_in": "r²SCAN", "starting_structure": "a calculated one from the Materials Cloud three-dimensional crystals database, as copied in the data set Massive Atomic Diversity"}, "ground_state": {"method": "r²SCAN", "program": "dft", "energy_above_hull_meV_per_atom": 0, "magnetic_order": "none"}, "notes_on_the_results": {"notes": ["The second strongest line, at 348 cm⁻¹, is 95% as strong as the strongest, so a small error could make them change places.", "The Born charges, as means over directions and each element's atoms, are 2.47 for Ca, 2.92 for Bi, −2.11 for O and −1.33 for Cl. A line's dipole needn't follow from the mean Born charges, since their principal values run from 2.07 to 3.21 for Ca, from −2.96 to −1.58 for O and from −1.63 to −1.10 for Cl.", "The remaining notes are on the crystal's structure and ground state.", "The ground state's band edges weren't searched for again with spin–orbit coupling, so its gap with that may be too wide.", "Without spin–orbit coupling, a wide gap in r²SCAN of an oxide of Bi is typically within about 10% of the measured edge of absorption."]}, "run_times": {"this_property": ["r²SCAN DFPT Γ-point phonons, permittivity and Born charges with their ground state (40 atoms, 12 k-points, further k-points of its own for the field's response): 3.3 min on 16 vCPUs (Intel Xeon)."]}}